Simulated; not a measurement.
{"formula": "KFe3(SeO4)2(OH)6", "space_group": "R-3m", "property": "dielectric response", "method": {"name": "r²SCAN+U (U = 2.5 eV on Fe) finite displacements for the vibrations and the Born charges, by forces and Berry phases, and HSE06 perturbation theory for the electronic permittivity, at 0 K, in its magnetic order and averaged over that order's domains", "program": "dft", "known_error": "In our tests of this method on magnetic insulators in which HSE06 gave a value, most of them with a U, the electronic permittivity was typically 5% from the measured one (12 crystals, whose mean errors reached 10%), and the static one typically 7% (15, many measured at room temperature, whose mean errors reached 21%), but no tested crystal was molecular or hydrogen-bonded."}, "notes": ["Perturbation theory here doesn't take r²SCAN with spin, so the electronic permittivity is HSE06's, on the same structure.", "Harmonic stretches of bonds to H lie several per cent above the real ones.", "Any group that turns in the real crystal, and would add to the static permittivity, is held here in one orientation.", "The indices and the reflectance, at normal incidence, hold well below the gap and above the vibrations, and the polarisability is by Clausius and Mossotti's relation. A single permittivity is a mean over directions, and the single index and the reflectance follow from the mean electronic permittivity. The principal indices are listed lowest first, and the birefringence is their spread.", "Tensors have x along a and y in the plane of a and b, and a Born tensor is that of the atom at its site's listed position, with a row for each direction of the field. An element's sites are numbered in the structure's order.", "The listed frequencies are harmonic, at Γ and transverse, with each degenerate set given once. Stability away from Γ wasn't calculated.", "The remaining notes are on the crystal's structure and ground state.", "In our tests on oxides, the gap in r²SCAN with a U missed measured ones by 0.5 eV on average, and was about as often too wide as too narrow.", "r²SCAN+U can choose the wrong magnetic order, or give one to a crystal that really has none."], "caution": "The crystal's structure or ground state is in some doubt; see the notes after the results.", "values": {"static_permittivity": 8.15, "electronic_permittivity": 3.24, "ionic_permittivity": 4.91, "refractive_index": 1.8, "principal_refractive_indices": [1.75, 1.826, 1.826], "birefringence": 0.076, "reflectance_below_the_gap": 0.082, "electronic_polarisability_Å3_per_formula_unit": 28.5, "static_permittivity_tensor": [[8.59, 0, 0], [0, 8.59, 0], [0, 0, 7.28]], "electronic_permittivity_tensor": [[3.34, 0, 0], [0, 3.34, 0], [0, 0, 3.06]], "born_charges_e": [{"site": "K", "mean": 1.28, "tensor": [[1.27, 0, 0], [0, 1.27, 0], [0, 0, 1.3]]}, {"site": "Fe", "mean": 3.78, "tensor": [[3.74, 0, 0], [0, 4.41, 0.58], [0, 0, 3.2]]}, {"site": "H", "mean": 0.56, "tensor": [[0.65, -0.19, -0.19], [-0.19, 0.43, 0.11], [-0.39, 0.23, 0.61]]}, {"site": "Se", "mean": 3.61, "tensor": [[3.55, 0, 0], [0, 3.55, 0], [0, 0, 3.74]]}, {"site": "O1", "mean": -1.59, "tensor": [[-1.2, 0, 0], [0, -1.2, 0], [0, 0, -2.36]]}, {"site": "O2", "mean": -1.58, "tensor": [[-1.79, 0.51, -0.73], [0.51, -1.2, 0.42], [-0.48, 0.28, -1.73]]}, {"site": "O3", "mean": -1.77, "tensor": [[-1.69, -0.67, 0.2], [-0.67, -2.46, -0.11], [0.26, -0.15, -1.15]]}], "infrared_active_frequencies_cm-1": [103, 132, 147, 154, 198, 214, 222, 238, 276, 320, 344, 420, 423, 448, 454, 492, 577, 668, 832, 842, 877, 1035, 3542, 3572], "permittivity_that_each_adds": [0.24, 0.05, 0.24, 0.22, 0.38, 1.13, 0.07, 0.0, 0.5, 0.05, 0.19, 0.19, 0.02, 0.22, 0.28, 0.51, 0.19, 0.04, 0.22, 0.02, 0.08, 0.04, 0.02, 0.01], "other_optical_frequencies_cm-1": [109, 115, 118, 172, 182, 193, 218, 269, 315, 366, 413, 419, 426, 462, 507, 561, 589, 766, 845, 851, 887, 976, 1035, 1053, 3542, 3580], "highest_polar_longitudinal_frequency_cm-1": 3594}, "structure": {"cell": {"a": 7.427, "c": 17.516}, "sites": [["K", "3a", 0, 0, 0], ["Fe", "9d", 0.5, 0, 0.5], ["H", "18h", 0.1383, 0.8617, 0.55], ["Se", "6c", 0, 0, 0.312], ["O", "6c", 0, 0, 0.4052], ["O", "18h", 0.121, 0.879, 0.7199], ["O", "18h", 0.1258, 0.8742, 0.1393]], "relaxed_in": "r²SCAN+U (U = 2.5 eV on Fe)", "starting_structure": "a measured one from the Crystallography Open Database"}, "ground_state": {"method": "r²SCAN+U", "program": "dft", "energy_above_hull_meV_per_atom": 0, "magnetic_order": "ferrimagnetic", "kind_of_order_is_decided_in_this_method": false}, "notes_on_the_results": {"notes": ["Of the 4.91 that the ions add to the mean permittivity, 1.13 comes from the vibration at 214 cm⁻¹ (kinetic energy 71% O and 25% Fe), 0.51 from that at 492 cm⁻¹ (78% O and 15% Fe) and 0.50 from that at 276 cm⁻¹ (48% Fe and 42% O). The lowest vibration that adds 0.1 or more is at 103 cm⁻¹ (58% K, 23% Fe and 13% O), and adds 0.24. The polar vibrations' mean frequency, weighted by what each adds and taken over inverse squares, is 225 cm⁻¹.", "The lowest optical vibration's kinetic energy is 58% K, 23% Fe and 13% O, and the highest one's 94% H.", "The structure's symmetry forbids piezoelectricity.", "For comparison, the crystal was relaxed again and calculated wholly in PBEsol, with a U of 3.5 eV on Fe. Its volume there is 1.0% smaller. Its gap on the k-mesh is then 1.52 eV. That gives a mean electronic permittivity of 4.02 and a static one of 9.81, with the lowest vibration at 101 cm⁻¹. That relaxation, and any run in PBEsol with phonons or Berry phases, count in this record's times, but not in its values.", "The remaining notes are on the crystal's structure and ground state.", "The magnetic order is undecided, since the lowest states are too close to rank with confidence.", "The gap depends on the order: in r²SCAN+U and on the same k-points, another state, with opposed spins and no net moment, has a gap that is 0.34 eV wider.", "A non-collinear magnetic order, of which none was calculated, is likely to be lower.", "In its magnetic order, a distortion shifts atoms by up to 0.01 Å, which is averaged out in the structure that is given."]}, "run_times": {"this_property": ["r²SCAN+U finite-difference Γ-point phonons with their ground state (26 atoms, 60 k-points, spin-polarised): 11 min on 16 vCPUs (AMD EPYC).", "r²SCAN+U single point with Berry-phase polarisation, 46 runs (26 atoms, 4×4×4 k-mesh, spin-polarised): 9 to 32 s each on 16 vCPUs, summing to 15 min.", "HSE06 single point (26 atoms, 16 k-points, spin-polarised): 29 s on 16 vCPUs (AMD EPYC).", "HSE06 DFPT permittivity and Born charges with their ground state (26 atoms, 16 k-points, further k-points of its own for the field's response, spin-polarised): 3.8 min on 32 vCPUs (AMD EPYC).", "PBEsol+U single point (26 atoms, 36 k-points, spin-polarised): 18 s on 4 vCPUs (AMD EPYC).", "PBEsol+U single point (26 atoms, 5×5×5 k-mesh, spin-polarised): 14 s on 16 vCPUs (AMD EPYC).", "PBEsol+U relaxation (26 atoms, 36 k-points, spin-polarised, 7 steps): 15 s on 16 vCPUs (AMD EPYC).", "PBEsol+U single point with band energies, 2 runs (26 atoms, 5×5×5 k-mesh, spin-polarised): 19 s (bands at 36 k-points) and 26 s (bands at 80 k-points) on 16 vCPUs (AMD EPYC).", "PBEsol+U DFPT Γ-point phonons, permittivity and Born charges with their ground state (26 atoms, 60 k-points, further k-points of its own for the field's response, spin-polarised): 2.7 min on 16 vCPUs (AMD EPYC).", "Together these used 10 vCPU-hours."]}}